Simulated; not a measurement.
{"formula": "Zr6Ni2N", "space_group": "C2/m", "property": "optical response and colour of a metal", "method": {"name": "r²SCAN", "program": "dft", "known_error": "In our tests on 21 metals, its reflectance near 633 nm missed the measured one by 4 percentage points in the median, but by 19 to 28 in copper, TiN and AuAl₂, and in an earlier test by 38 in VN."}, "notes": ["The spectrum is that of independent particles, without local fields or spin–orbit coupling. The free electrons' damping isn't calculated, but taken as 0.1 eV. The transitions between bands are smeared by 0.1 eV, and their lifetimes, which would smooth peaks and dips, are left out.", "A reflectance is a flat surface's at normal incidence, and the colour is that of its mirror reflection in daylight. They and ε are means over polarisations. The film is free-standing and has that mean ε, and the sunlight is AM1.5G. The sphere is far smaller than the wavelength, and a value for a range is a mean over photon energy.", "The lowest plasmon is taken as the first energy at which ε₁ rises through zero with an ε₂ under 2, or under 5 if that zero is sharp. The strongest peak of energy loss can lie far higher. Over 8 eV ε₁ often grazes zero, so the plasmon can be many eV wide, and another zero could have counted. Its energy hasn't been tested against measurement."], "structure": {"cell": {"a": 10.954, "b": 3.307, "c": 8.948, "beta": 92.18}, "sites": [["Zr", "4i", 0.0728, 0, 0.2433], ["Zr", "4i", 0.3635, 0, 0.44], ["Zr", "4i", 0.3699, 0, 0.0587], ["Ni", "4i", 0.2376, 0, 0.7498], ["N", "2a", 0, 0, 0]], "relaxed_in": "r²SCAN", "starting_structure": "a calculated one from the Alexandria database"}, "values": {"unscreened_plasma_energy_of_free_electrons_eV": 2.85, "least_unscreened_plasma_energy_over_polarisations_eV": 2.1, "polarisation_of_plasmon_and_onset": "in the direction in which the crystal conducts best", "lowest_plasmon_eV": 16.56, "interband_onset_eV": null, "reflectance_percent": {"450 nm": 49, "550 nm": 54, "633 nm": 55, "650 nm": 56}, "permittivity_at_633_nm": {"ε1": -1.1, "ε2": 21}, "interband_ε2": {"0.5 eV": 67, "0.75 eV": 51, "1 eV": 41, "1.25 eV": 37, "1.5 eV": 29, "2 eV": 21, "3 eV": 13, "5 eV": 8.8}, "plasmonic_quality_−ε1/ε2_at_633_nm": 0.05, "colour_CIELAB": {"L*": 79, "a*": 0, "b*": 5, "C*": 5}, "sunlight_absorbed_by_an_opaque_piece_percent": 42, "daylight_through_a_10_nm_film_percent": 24, "width_of_hyperbolic_range_eV": 0.0, "absorption_of_a_small_sphere_in_water_um2_per_um3": {"400 to 700 nm": 16, "700 to 1350 nm": 4.6}, "mean_interband_ε2_from_800_to_2500_nm": 43}, "ground_state": {"method": "r²SCAN", "program": "dft", "energy_above_hull_meV_per_atom": 11, "magnetic_order": "none"}, "notes_on_the_results": {"notes": ["The free electrons' plasma energy is 2.85 eV (3.5 along b, 2.8 at 13° from a and 2.1 at 11° from c). The plasmon is given for light polarised in the direction in which the crystal conducts best. That polarisation's ε₁ first rises through zero at 0.65 eV, but with an ε₂ of 49 that is too damped to count as a plasmon. The lowest zero that is sharp, or has little loss, is the plasmon at 16.56 eV.", "For light polarised in the direction in which the crystal conducts best, the ε₂ of the transitions between bands is already over 1 at 0.3 eV, the lowest energy that is looked at, so no onset is given. A clear window, in which it stays under 1 just above the plasmon, is looked for only where the plasmon lies under 5 eV.", "At 633 nm, by axis, ε is −3.1 + 24i along b, −1.3 + 19i at 38° from a and 1.0 + 20i at 40° from c. Depending on the polarisation, the reflectance runs from 53 to 59%, a contrast of 6 points.", "The absorption of a small sphere of it in water has no strong, clear peak between 0.5 and 5 eV, but rises to 57 μm² per μm³ by 5 eV. The sphere's plasmon needs ε₁ near −3.5 and a small ε₂.", "From 0.3 eV, the lowest energy that is looked at, to 1.38 eV, ε₁ is negative for one polarisation and positive for another, and that is the widest of several such stretches. But to count as hyperbolic it has to be larger in size than ε₂ in both, and no such range is 0.05 eV wide. Within that stretch it comes nearest at 1.12 eV, where ε is −8.3 + 35i at 38° from a and 7.6 + 38i at 41° from c."]}, "run_times": {"this_property": ["r²SCAN single point with independent-particle optics (9 atoms, 400 k-points, 88 empty bands): 42 min on 4 vCPUs (AMD EPYC)."]}}